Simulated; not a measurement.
{"formula": "C11H8AgN5O3", "space_group": "P-1", "property": "refractive index and optical absorption", "method": {"name": "r²SCAN+rVV10 by independent particles, moved to HSE06's gap, without excitons, local fields, phonons or spin–orbit coupling", "program": "dft", "known_error": "In our tests on 54 crystals with direct gaps over 1.2 eV, it missed the refractive index measured below the gap by 3% on average, while Abbe numbers were about a quarter too high, and absorption near the edge was often only half the measured."}, "notes": ["Local fields would lower the index and the absorption most for light polarised perpendicular to its chains.", "The onsets share the error of HSE06's gap. In our tests on 80 compounds of Cu or Ag, HSE06 missed the measured gap by 0.35 eV on average, and was usually too narrow.", "Coordinates of k are in the reciprocal axes of the conventional cell.", "The remaining notes are on the crystal's structure and ground state.", "r²SCAN+rVV10 puts Cu's and Ag's filled d levels too high, so such a compound's gap is typically 0.6 to 1.1 eV too narrow, and can close."], "structure": {"cell": {"a": 8.173, "b": 8.47, "c": 9.554, "alpha": 102.14, "beta": 108.62, "gamma": 108.81}, "sites": [["Ag", "2i", 0.1778, 0.3708, 0.4428], ["C", "2i", 0.1129, 0.6104, 0.8826], ["C", "2i", 0.1323, 0.7526, 1.0013], ["C", "2i", 0.1964, 0.2345, 0.7303], ["C", "2i", 0.2033, 0.4991, 0.9175], ["C", "2i", 0.2245, 0.1363, 0.828], ["C", "2i", 0.2424, 0.7754, 0.1538], ["C", "2i", 0.245, 0.0609, 0.5434], ["C", "2i", 0.2692, -0.0039, 0.7779], ["C", "2i", 0.2762, 0.955, 0.6319], ["C", "2i", 0.3159, 0.5231, 0.0715], ["C", "2i", 0.33, 0.6613, 0.1883], ["O", "2i", 0.2626, 0.1985, 0.234], ["O", "2i", 0.4695, 0.7129, 0.7898], ["O", "2i", 0.4694, 0.6622, 0.5566], ["N", "2i", 0.0132, 0.5511, 0.7222], ["N", "2i", 0.0359, 0.4141, 0.6576], ["N", "2i", 0.1507, 0.3793, 0.7728], ["N", "2i", 0.2094, 0.201, 0.5924], ["N", "2i", 0.4419, 0.2742, 0.2948], ["H", "2i", 0.0626, 0.8385, 0.9739], ["H", "2i", 0.2136, 0.1682, 0.9396], ["H", "2i", 0.2525, 0.0396, 0.4302], ["H", "2i", 0.2623, 0.8845, 0.2496], ["H", "2i", 0.2989, 0.9193, 0.8521], ["H", "2i", 0.3054, 0.8433, 0.5878], ["H", "2i", 0.3865, 0.438, 0.0991], ["H", "2i", 0.4105, 0.6821, 0.3103]], "relaxed_in": "r²SCAN+rVV10", "starting_structure": "a measured one from the Crystallography Open Database"}, "values": {"refractive_index_at_long_wavelengths": 1.87, "electronic_permittivity": 3.48, "refractive_index_at_589_nm": 1.93, "refractive_index_at_589_nm_by_polarisation": {"at 43° from a": 1.65, "at 40° from b": 1.99, "at 42° from c": 2.11}, "birefringence_at_long_wavelengths": 0.397, "birefringence_at_589_nm": 0.454, "abbe_number": 18, "onset_of_direct_absorption_at_1_per_μm_eV": 3.45, "onset_above_band_gap_eV": 0.04, "onset_of_direct_absorption_at_10_per_μm_eV": 4.18, "direct_absorption_at_589_nm_per_μm": 0, "efficiency_of_an_ideal_solar_cell_0.5_μm_thick_by_direct_absorption_percent": 1.3}, "ground_state": {"method": "r²SCAN+rVV10", "program": "dft", "energy_above_hull_meV_per_atom": 411, "magnetic_order": "none"}, "notes_on_the_results": {"notes": ["Every transition is moved up by 1.20 eV, which makes the least direct gap 3.44 eV, as in HSE06. The band gap in HSE06 is 3.41 eV, and without phonons nothing is absorbed between the two.", "The transition across r²SCAN+rVV10's least direct gap, at the zone-boundary point k = (0, 0.5, 0), is forbidden or nearly so: its Kane energy 2|p|²/m is under 0.01 eV. The first transition at that point whose mean Kane energy is 1 eV or more lies 0.92 eV higher.", "Some polarisation reaches 1 per μm at 3.44 eV, and at 3.98 eV all of them do, a spread of 0.54 eV. The first polarisation lies at 36° from c and the last at 33° from b, 49° apart. In between, the strongest absorption falls back to 1.6 per μm, at 3.92 eV.", "Up to 10 eV, the mean ε₂, smoothed by 0.1 eV, has peaks of 2.8 at 4.5 eV, 3.2 at 5.2 eV, 4.1 at 6.4 eV and 4.4 at 7.0 eV.", "The remaining notes are on the crystal's structure and ground state.", "Its volume ends 6% smaller than in the measured structure from which it began. The calculation leaves out thermal and zero-point expansion."]}, "run_times": {"this_property": ["HSE06 single point with band energies (56 atoms, 18 k-points, bands at 7 k-points): 84 s on 32 vCPUs (Intel Xeon).", "r²SCAN+rVV10 single point with independent-particle optics (56 atoms, 36 k-points, 249 bands, k·p interpolation between the k-points): 64 s on 16 vCPUs (Intel Xeon).", "r²SCAN+rVV10 single point with independent-particle optics (56 atoms, 36 k-points, 1 k-point for the optics, 73 empty bands): 23 s on 16 vCPUs (AMD EPYC).", "Together these used 68 vCPU-minutes."]}}